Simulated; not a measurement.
{"formula": "Mn3Fe", "space_group": "Cmmm", "property": "electric field gradients and quadrupole couplings", "method": {"name": "r²SCAN", "program": "dft", "known_error": "In our tests on 74 crystals, none a known magnet or with a U, 83 quadrupole couplings lay typically 10% from the measured ones, but small ones can be far off, and in four salts with nearly degenerate d orbitals Fe's Mössbauer splittings were mostly 1.6 to 3 times too large."}, "notes": ["The gradients are for atoms at rest. Vzz is the tensor's principal value of largest size. A coupling is the size of eQVzz/h, for the isotope's tabulated quadrupole moment Q (Stone, IAEA, INDC(NDS)-0833, 2021). A site's number counts its element's sites in the structure's order.", "The gradients are those of the magnetic state, whose order, uneven filling of the orbitals or slight distortion can give a site a gradient or an asymmetry that the structure's symmetry forbids. Where it makes a site's atoms differ, the largest is given. An NQR line leaves out the hyperfine field of that order, which would split it.", "The remaining notes are on the crystal's structure and ground state.", "r²SCAN puts the magnetic metals Cr, Fe and Co too low in energy beside many of their compounds, so one that has been made can seem unstable, most of all where that element is among its competing phases.", "r²SCAN can give a metal moments that are too large, or that the real one lacks, and can choose the wrong order.", "r²SCAN's large moments on Mn made several metals' volumes over 5% too large in our tests."], "caution": "Some of these results are doubtful; see the notes after them.", "structure": {"cell": {"a": 5.342, "b": 7.576, "c": 2.67}, "sites": [["Mn", "2a", 0, 0, 0], ["Mn", "4f", 0.25, 0.25, 0.5], ["Fe", "2b", 0.5, 0, 0]], "relaxed_in": "r²SCAN", "starting_structure": "a calculated one from the Alexandria database"}, "values": {"sites": {"Mn1": {"Vzz_1e21_V_per_m2": -0.96, "asymmetry": 0.11, "Vzz_axis": "along b", "isotope": "55Mn", "quadrupole_coupling_size_MHz": 7.67, "highest_NQR_line_MHz": 2.3}, "Mn2": {"Vzz_1e21_V_per_m2": -1.38, "asymmetry": 0.43, "Vzz_axis": "at 56° to its shortest bond (to Fe)", "isotope": "55Mn", "quadrupole_coupling_size_MHz": 11.0, "highest_NQR_line_MHz": 3.2}, "Fe": {"Vzz_1e21_V_per_m2": 1.0, "asymmetry": 0.51}}}, "ground_state": {"method": "r²SCAN", "program": "dft", "energy_above_hull_meV_per_atom": 93, "magnetic_order": "antiferromagnetic"}, "notes_on_the_results": {"notes": ["By Löwdin's projections, Mn1's d orbitals hold 5.74 electrons, and dxy + dx²−y² − (dxz + dyz)/2 − dz² is −0.01, with z along the axis of Vzz; Mn2's d orbitals hold 5.72 electrons, and dxy + dx²−y² − (dxz + dyz)/2 − dz² is −0.04, with z along the axis of Vzz. These counts move charge from anions to cations, so they compare only between sites with like neighbours, and to about 0.03 electron. A positive imbalance makes Vzz more positive, but uneven p orbitals, which aren't counted, often outweigh it.", "At Fe, a coarser mesh of k-points may change the gradient by up to a quarter, or by 0.04 × 10²¹ V/m² where it is small.", "The remaining notes are on the crystal's structure and ground state.", "Another structure of this formula, one built by analogy with a form of FeNi₃, in space group P4/mmm, lies 43 meV per atom below the crystal.", "In its magnetic order, a distortion shifts atoms by up to 0.06 Å, which is averaged out in the structure that is given."]}, "run_times": {"this_property": ["r²SCAN single point with electric field gradients, 2 runs (8 atoms, spin-polarised): 33 s (1,632 k-points) and 82 s (3,696 k-points) on 16 vCPUs (AMD EPYC).", "r²SCAN single point (8 atoms, 784 k-points, spin-polarised): 24 s on 16 vCPUs (AMD EPYC).", "Together these used 37 vCPU-minutes."]}}